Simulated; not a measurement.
{"formula": "K3Zr(SO4)F5·H2O", "space_group": "P2_1/c", "property": "orbital make-up of the electronic states", "method": {"name": "r²SCAN, with Löwdin's projections of the states", "program": "our DFT code", "known_error": "In our tests on 61 crystals, our DFT code and VASP agreed within 0.05 eV on a centre and 1 point on a share nine times in ten, but another choice of orbitals often changes a share by 10 to 60% of itself, and typically moves a centre by 0.1 eV, or by 0.3 for an early metal's d and 0.7 for a metal's p."}, "notes": ["Our DFT code projects the states on free atoms' orbitals, made orthogonal by Löwdin's method, and our own script averages over energy, so counts and shares are approximate.", "A shell's centre is the mean energy of the middle 80% of its filled states, over all its element's atoms, and its marks are the means around their 10% and 90% points. Its count includes its share of the bonds, so a formally empty shell has one too.", "What a shell has below the lowest energy that is counted, as in the 2s bands of N, O and F, is left out, so its count can be short.", "Energies are from the valence-band top, and states are counted down to −12 eV, or −17 for K 3p. A shell may have gaps between its marks, so its centre is a mean and needn't be a level. Weight in a distant band can pull a mark far out, and the centre too.", "The shares of the highest filled and the lowest empty state are means over any states that are degenerate with them. Those within 0.3 eV can differ, since a flatter band nearby can outweigh that state.", "The rest of the states lies in shells that aren't named, such as most elements' outer s, or in no orbital, as between the atoms. Most metals' empty p shells aren't projected on, so their neighbours' counts and shares take in part of that weight.", "The remaining notes are on the crystal's structure and ground state.", "The gap in r²SCAN is typically 20 to 30% too narrow, by our tests."], "values": {"filled_shells": {"K 3p": {"electrons_per_atom": 6.0, "centre_eV": -10.4, "lower_mark_eV": -10.5, "upper_mark_eV": -10.3}, "Zr 4d": {"electrons_per_atom": 1.6, "centre_eV": -3.51, "lower_mark_eV": -5.0, "upper_mark_eV": -2.6}, "H 1s": {"electrons_per_atom": 0.4, "centre_eV": -6.1, "lower_mark_eV": -6.5, "upper_mark_eV": -3.3}, "S 3p": {"electrons_per_atom": 1.2, "centre_eV": -5.68, "lower_mark_eV": -6.2, "upper_mark_eV": -3.9}, "O 2p": {"electrons_per_atom": 4.9, "centre_eV": -2.49, "lower_mark_eV": -6.3, "upper_mark_eV": -0.2}, "F 2p": {"electrons_per_atom": 5.6, "centre_eV": -2.52, "lower_mark_eV": -3.6, "upper_mark_eV": -1.6}}, "shares_within_0.3_eV_of_the_valence_band_top_percent": {"O 2p": 97, "F 2p": 2, "the rest": 1}, "shares_within_0.3_eV_of_the_conduction_band_bottom_percent": {"Zr 4d": 81, "F 2p": 13, "O 2p": 2, "the rest": 4}, "shares_of_the_highest_filled_state_percent": {"O 2p": 97, "F 2p": 2, "the rest": 1}, "shares_of_the_lowest_empty_state_percent": {"Zr 4d": 77, "F 2p": 11, "O 2p": 2, "H 1s": 1, "the rest": 8}}, "structure": {"cell": {"a": 6.693, "b": 16.688, "c": 10.967, "beta": 127.46}, "sites": [["K", "4e", 0.065, 0.1182, 0.4693], ["K", "4e", 0.2932, 0.1626, 0.1848], ["K", "4e", 0.4158, 0.6167, 0.5451], ["Zr", "4e", 0.2249, 0.6938, 0.8011], ["H", "4e", 0.4035, 0.5515, 0.065], ["H", "4e", 0.5187, 0.0091, 0.6965], ["S", "4e", 0.0254, 0.039, 0.8291], ["O", "4e", 0.0398, 0.0923, 0.7237], ["O", "4e", 0.0453, 0.0428, 0.2285], ["O", "4e", 0.1842, 0.5793, 0.677], ["O", "4e", 0.2599, 0.0421, 0.9853], ["O", "4e", 0.366, 0.5212, 0.1245], ["F", "4e", 0.0993, 0.2221, 0.9034], ["F", "4e", 0.1145, 0.7398, 0.9227], ["F", "4e", 0.302, 0.6884, 0.3028], ["F", "4e", 0.4868, 0.6379, 0.0038], ["F", "4e", 0.4888, 0.192, 0.7172]], "relaxed_in": "r²SCAN", "starting_structure": "a measured one from the Crystallography Open Database"}, "ground_state": {"method": "r²SCAN", "program": "our DFT code", "energy_above_hull_meV_per_atom": 2, "magnetic_order": "none"}, "notes_on_the_results": {"notes": ["The highest energy at which K 3p holds most of the states is −10.23 eV, and the next band begins 1.90 eV above that."]}, "run_times": {"this_property": ["Our DFT code, r²SCAN single point with density of states (68 atoms, 36 k-points, 252-point k-mesh for the density of states): 6.5 min on 16 vCPUs (AMD EPYC)."]}}